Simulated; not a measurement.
{"material": "amorphous Ge₁₈Ga₁₆Te₆₆", "nominal_atomic_percent": {"Ga": 16.0, "Ge": 18.0, "Te": 66.0}, "how_its_cells_were_made": "A learned potential (a NEP) cooled 6 melts of about 100 atoms (starting temperature 1200 K) at 0.7 K/ps, under 0.3 GPa, and another, PET-MAD, annealed them. VASP, in r²SCAN+rVV10 without spin, then relaxed each glass's atoms and volume at 0 K. The melts were cooled under a load, which was chosen to bring six trial glasses near their measured densities. So fast a quench leaves more disorder than a real glass has, and the composition may really crystallise or unmix.", "cell": "Number 3 of 6. One cell's values scatter about the glass's.", "atoms_in_the_cell": {"Ga": 16, "Ge": 18, "Te": 66}, "structure": {"method": "A learned potential's quench, last relaxed in r²SCAN+rVV10 by our DFT code.", "cubic_cell_side_angstrom": 14.945, "positions_angstrom": {"Ga": [[4.91, 3.39, 14.76], [7.41, 11.05, 7.99], [6.17, 12.58, 1.46], [11.41, 7.7, 4.16], [10.52, 3.47, 14.22], [6.54, 3.42, 7.81], [11.61, 6.31, 0.73], [1.78, 9.25, 10.37], [7.72, 1.1, 0.97], [10.27, 2.44, 8.29], [3.32, 1.1, 9.24], [11.73, 12.55, 13.3], [9.35, 11.95, 0.48], [12.27, 13.4, 10.21], [8.04, 10.25, 11.96], [2.98, 3.58, 6.32]], "Ge": [[5.57, 7.44, 11.95], [6.05, 11.91, 5.13], [13.87, 14.49, 3.13], [6.77, 4.58, 13.66], [4.31, 10.72, 11.85], [11.86, 0.01, 6.55], [9.03, 1.34, 5.11], [14.0, 6.28, 11.13], [3.36, 4.12, 11.72], [5.87, 0.11, 6.85], [13.57, 0.53, 0.7], [13.23, 9.8, 9.54], [0.06, 9.83, 6.32], [9.85, 7.24, 7.69], [8.04, 6.69, 14.36], [2.78, 9.65, 4.51], [0.54, 3.18, 3.41], [0.67, 12.69, 2.93]], "Te": [[9.78, 5.88, 5.26], [8.6, 11.76, 5.75], [12.37, 2.71, 9.99], [8.07, 7.92, 10.8], [7.95, 12.26, 10.31], [3.25, 5.43, 0.58], [4.68, 5.16, 7.44], [2.91, 4.1, 3.78], [0.56, 4.1, 7.31], [2.61, 6.37, 12.9], [7.48, 7.69, 4.85], [14.7, 10.52, 1.8], [3.24, 0.9, 6.61], [4.99, 12.23, 7.52], [10.91, 3.97, 1.81], [13.24, 8.0, 7.56], [6.88, 2.7, 5.29], [9.54, 0.29, 2.77], [10.46, 5.93, 13.28], [1.95, 12.08, 5.15], [1.23, 6.78, 9.75], [5.82, 4.76, 11.08], [4.86, 13.1, 10.89], [2.43, 14.19, 1.6], [12.13, 13.19, 4.67], [11.13, 9.41, 6.22], [3.42, 2.02, 13.16], [5.45, 1.91, 1.86], [11.35, 2.55, 5.79], [7.28, 8.26, 7.69], [8.24, 2.37, 13.53], [0.51, 11.04, 8.82], [11.79, 12.82, 0.93], [13.65, 14.7, 8.4], [10.75, 8.51, 1.81], [0.04, 1.08, 4.89], [5.35, 9.64, 3.95], [8.7, 4.38, 8.92], [10.21, 10.38, 13.43], [11.03, 11.22, 9.43], [14.2, 6.41, 0.27], [2.1, 9.07, 2.06], [12.05, 5.41, 9.57], [7.62, 13.76, 14.5], [2.26, 14.1, 10.59], [3.89, 12.24, 0.21], [2.12, 8.11, 6.43], [5.55, 13.96, 3.63], [13.89, 4.81, 4.85], [7.84, 5.26, 1.73], [12.3, 1.67, 13.11], [4.41, 9.0, 9.85], [0.52, 14.01, 14.38], [5.43, 6.8, 1.66], [6.02, 10.09, 13.7], [13.97, 12.55, 12.01], [7.8, 10.59, 1.99], [1.93, 10.23, 12.76], [9.35, 14.9, 7.55], [0.47, 2.53, 0.94], [1.66, 3.1, 9.94], [10.5, 14.58, 11.93], [5.98, 1.31, 9.4], [14.04, 7.36, 3.86], [14.29, 4.57, 13.16], [13.3, 8.65, 11.91]]}}, "density": {"method": "The volume that VASP's r²SCAN+rVV10 gave after the learned potential's quench.", "known_error": "It was about 4% under the measured density in 32 chalcogenide glasses and films.", "g_per_cm3": 5.39}, "thermal_conductivity": {"method": "Calculated by the harmonic theory of Allen and Feldman, in r²SCAN+rVV10 without spin, by our plane-wave PAW DFT code. That relaxed the cell's atoms again at its volume, to 0.003 eV/Å, and found its force constants by perturbation theory, at 420 eV and Γ. They were interpolated to 4×4×4 wavevectors. The long-ranged forces of the Born charges are left out in this cell, where the filled and empty levels at that k-point, which may be a defect's, lie within 0.5 eV, and the levels there are smeared by 0.05 eV. A mode's diffusivity sums its couplings to the others by the heat flux, and we gave that sum's delta function a Gaussian's standard deviation of 0.31 meV, which is four spacings of the lower half of the modes. The modes have Bose–Einstein statistics, and the structure is frozen at every temperature. Anharmonicity, the long free paths of sound waves, any electrons' heat and a film's interfaces are left out.", "known_error": "It usually reads low, and it failed its check on changes. For about 35 chalcogenide glasses and films at room temperature, it gave a median of about 0.75 of the measured value, and 0.6 to 1.15 for eight in ten. Most bulk selenides read about 0.7, as did Ge₂Sb₂Te₅, the best-measured film, while one laboratory's films and two Te-rich glasses mostly read high. It followed the changes among bulk Ge–Ga–Se glasses, but among like tellurides it did worse than assuming none. Other temperatures are unchecked, and many such glasses soften or crystallise below 600 K.", "at_300_k_w_per_m_k": 0.132, "along_x_y_and_z_at_300_k_w_per_m_k": [0.139, 0.119, 0.138], "by_temperature_w_per_m_k": {"100 K": 0.124, "150 K": 0.129, "200 K": 0.13, "250 K": 0.131, "300 K": 0.132, "400 K": 0.132, "500 K": 0.133, "600 K": 0.133}}, "run_times": ["r²SCAN+rVV10 relaxation, perturbation theory and Allen–Feldman sums in our DFT code (100 atoms): 3,813 s on 16 vCPUs (AMD EPYC)."]}